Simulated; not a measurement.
{"formula": "C14H14B2CuN2O8S4", "space_group": "P-1", "property": "effective masses", "method": {"name": "r²SCAN+rVV10 without spin–orbit coupling or phonons, as the bare bands' conductivity masses, averaged over each edge's carriers at 300 K", "program": "The DFT code and BoltzTraP2 26.3.1"}, "notes": ["A carrier's mass is the harmonic mean over directions.", "The distance to the next band is the least at one k-point, among the states within 0.1 eV of the edge.", "A density-of-states mass is that of one band with both spins which would hold as many carriers.", "The moments are held in their order, which a real crystal may have lost at 300 K. Another order, even of nearly the same energy, can halve or double a heavy mass.", "Values are capped at 50 mₑ. A heavier mass is only rough, and the interpolation's noise can make it far too light.", "Coordinates of k are in the reciprocal axes of the conventional cell.", "The remaining notes are on the crystal's structure and ground state.", "Without a U, the gap in r²SCAN+rVV10 of a compound with moments on an open d shell can be several times too narrow.", "r²SCAN+rVV10 can choose the wrong magnetic order, or give one to a crystal that really has none."], "caution": "Some of these results are doubtful; see the notes after them.", "structure": {"cell": {"a": 3.738, "b": 9.873, "c": 13.408, "alpha": 100.13, "beta": 95.85, "gamma": 95.56}, "sites": [["N", "2i", 0.0398, 0.416, 0.7394], ["H", "2i", 0.1518, 0.6466, 0.1346], ["H", "2i", 0.1095, 0.8869, 0.6697], ["H", "2i", 0.1605, 0.5077, 0.786], ["H", "2i", 0.2284, 0.4741, 0.6121], ["H", "2i", 0.2738, 0.328, 0.362], ["H", "2i", 0.3712, 0.9295, 0.4226], ["H", "2i", 0.4324, 0.8775, 0.2375], ["Cu", "1a", 0, 0, 0], ["B", "2i", -0.0057, 0.2431, 0.4611], ["C", "2i", 0.068, 0.7322, 0.4229], ["C", "2i", 0.0779, 0.3921, 0.6397], ["C", "2i", 0.1386, 0.6768, 0.2157], ["C", "2i", 0.2539, 0.8302, 0.3774], ["C", "2i", 0.2903, 0.8026, 0.2738], ["C", "2i", 0.363, 0.2533, 0.1744], ["C", "2i", 0.5083, 0.2865, 0.0766], ["O", "2i", 0.1662, 0.8776, 0.5996], ["O", "2i", 0.2117, 0.3434, 0.4325], ["O", "2i", 0.2789, 0.6079, 0.9141], ["O", "2i", 0.4528, 0.3417, 0.2527], ["S", "2i", 0.0966, 0.1008, 0.1699], ["S", "2i", 0.3723, 0.1747, 0.9628]], "relaxed_in": "r²SCAN+rVV10", "starting_structure": "a measured one from the Crystallography Open Database"}, "values": {"electron_mass_mₑ": "over 50", "electron_masses_by_direction_mₑ": {"at 28° from the normal to the bc plane": "over 50", "at 13° from [1−10]": "over 50", "at 8° from c": "over 50"}, "electron_density_of_states_mass_mₑ": 14, "effective_density_of_conduction_states_at_300_K_per_cm3": 1.3e+21, "conduction_bottom_at": "zone-boundary point k = (−0.5, 0.5, 0.5)", "distance_to_the_next_conduction_band_of_its_spin_eV": 0.19, "distance_to_the_conduction_bottom_of_the_other_spin_eV": 0.18, "hole_mass_mₑ": "over 50", "hole_masses_by_direction_mₑ": {"at 12° from the normal to the bc plane": "over 50", "at 26° from [1−1−1]": "over 50", "at 12° from [01−1]": "over 50"}, "hole_density_of_states_mass_mₑ": 11, "effective_density_of_valence_states_at_300_K_per_cm3": 8.8e+20, "valence_top_at": "zone-boundary point k = (0, 0.5, −0.5)", "distance_to_the_next_valence_band_of_its_spin_eV": 1.09, "distance_to_the_valence_top_of_the_other_spin_eV": 0.91}, "ground_state": {"method": "r²SCAN+rVV10", "program": "dft", "energy_above_hull_meV_per_atom": 224, "magnetic_order": "ferromagnetic", "kind_of_order_is_decided_in_this_method": false}, "notes_on_the_results": {"notes": ["Electrons, whose edge lies at the zone-boundary point k = (−0.5, 0.5, 0.5): 100 mₑ at 28° from the normal to the bc plane, 170 at 13° from [1−10] and 370 at 8° from c, with a harmonic mean of 160. Their density-of-states mass, that of one band with both spins which would hold as many carriers as all their valleys do, is 13.8 mₑ. At the edge's own wavevector, the next band of its spin lies 0.42 eV higher. Among the states within 0.1 eV of the edge, that vertical distance falls to about 0.19 eV. The other spin's edge lies about 0.18 eV higher.", "Holes, whose edge lies at the zone-boundary point k = (0, 0.5, −0.5): 78 mₑ at 12° from the normal to the bc plane, 160 at 26° from [1−1−1] and 370 at 12° from [01−1], with a harmonic mean of 140. Their density-of-states mass, that of one band with both spins which would hold as many carriers as all their valleys do, is 10.7 mₑ. At the edge's own wavevector, the next band of its spin lies 1.10 eV lower. Among the states within 0.1 eV of the edge, that vertical distance falls to about 1.09 eV. The other spin's edge lies about 0.91 eV lower.", "HSE06 puts the conduction bottom at Γ, so the electrons' masses may differ from these.", "The gap of these bands, 0.90 eV, is well under HSE06's, 2.11, but HSE06 can overstate the gaps of such compounds, so either may be the nearer.", "The remaining notes are on the crystal's structure and ground state.", "Its volume ends 6% smaller than in the measured structure from which it began. The calculation leaves out thermal and zero-point expansion.", "The magnetic order is undecided, since the lowest states are too close to rank with confidence."], "on_the_method": {"known_error": "We have no test on magnets or on crystals of molecules or on bands as narrow as its electrons' and holes', whose masses depend strongly on the functional, and whose real carriers often hop as small polarons."}}, "run_times": {"this_property": ["r²SCAN+rVV10 single point with band energies, 5 runs (45 atoms, 112 k-points, spin-polarised): from 41 s (bands at 1 k-point) to 1.7 min (bands at 320 k-points) on 16 vCPUs (AMD EPYC), summing to 5.6 min.", "BoltzTraP2, band interpolation and Boltzmann transport (45 atoms, 6 bands, 134 irreducible k-points): 4 s on 4 vCPUs (AMD EPYC).", "Together these used 90 vCPU-minutes."]}}